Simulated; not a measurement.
{"formula": "KGdPdO3", "space_group": "C2/m", "property": "relaxed structure and formation energy", "method": {"name": "r²SCAN", "program": "dft", "known_error": "On oxides and halides in our tests, it missed measured formation enthalpies by 0.07 eV per atom and volumes by 1% on average. Its competing phases and elements may have used any of our builds. Put on one zero, their energies agreed within 0.13 meV per atom in nine of ten, but about one magnetic run in fifty ended in another state."}, "notes": ["A learned potential took the relaxation's first steps, and DFT finished it. No distortion of lower symmetry was looked for, except any that an order of spins or orbitals brings, so the crystal may be unstable against one.", "The hull is built from a list of measured and predicted phases of these elements, in the same method. Most of those were relaxed by a learned potential and then loosely by DFT, which in a few left the potential's cell as it was.", "In our tests the cohesive energies of 22 transition metals missed by 0.4 eV per atom on average, and a compound carries its elements' errors in proportion.", "A label such as O1 counts that element's sites, in the structure's order.", "Our list of phases has no other structure of this formula, so none was compared.", "r²SCAN can choose the wrong magnetic order, or give one to a crystal that really has none."], "structure": {"cell": {"a": 13.033, "b": 3.908, "c": 7.337, "beta": 104.48}, "sites": [["K", "4i", 0.1436, 0, 0.0635], ["Gd", "4i", 0.15, 0, 0.5768], ["Pd", "4i", 0.4929, 0, 0.7245], ["O", "4i", 0.0064, 0, 0.3115], ["O", "4i", 0.3293, 0, 0.6319], ["O", "4i", 0.3471, 0, 0.2268]], "relaxed_in": "r²SCAN", "before_relaxation": {"source": "a measured one from the Crystallography Open Database", "space_group": "C2/m", "cell": {"a": 13.021, "b": 3.91, "c": 7.321, "beta": 104.43}, "sites": [["K", "4i", 0.1436, 0, 0.0629], ["Gd", "4i", 0.1502, 0, 0.5763], ["Pd", "4i", 0.493, 0, 0.7208], ["O", "4i", 0.0062, 0, 0.3063], ["O", "4i", 0.3295, 0, 0.6309], ["O", "4i", 0.3472, 0, 0.2275]]}}, "values": {"formation_energy_eV_per_atom": -2.165, "energy_above_hull_meV_per_atom": 6, "cohesive_energy_eV_per_atom": 5.08, "band_gap_eV": 0.99, "gap_is_direct": false, "least_direct_gap_eV": 1.29, "density_g_per_cm3": 6.44, "volume_Å3_per_atom": 15.08, "magnetic_order": "antiferromagnetic", "kind_of_order_is_decided_in_this_method": true, "net_moment_μB_per_formula_unit": 0.0, "dimensions_of_bonding": 3, "is_polar": false, "nearest_neighbours_Å": {"Pd–O": 1.97, "Gd–O": 2.27, "K–O": 2.62}, "neighbours": {"K": "7 O at 2.62 to 2.95 Å", "Gd": "7 O at 2.27 to 2.54 Å", "Pd": "4 O (2 at 1.97, 1 at 2.03 and 1 at 2.07 Å) [PdO₄ square]", "O1": "2 Pd at 1.97 Å (164° apart), 2 Gd at 2.34 and 2.38 Å and 2 K at 2.85 and 2.95 Å", "O2": "1 Pd at 2.07 Å, 3 Gd (1 at 2.27 and 2 at 2.54 Å) and 2 K at 2.92 Å", "O3": "1 Pd at 2.03 Å, 2 Gd at 2.42 Å and 3 K (1 at 2.62 and 2 at 2.92 Å)"}, "shortest_distances_of_other_pairs_Å": {"Gd–Pd": 3.18, "K–Pd": 3.28, "Pd–Pd": 3.34, "K–Gd": 3.59, "K–K": 3.62, "Gd–Gd": 3.65}, "lowest_mixture_of_other_formulas": [{"formula": "KGdO2", "space_group": "R-3m", "share_of_atoms": 0.556, "formation_energy_eV_per_atom": -2.917, "structure_is_from": "the Materials Project"}, {"formula": "KGdPd6O8", "space_group": "Pm-3", "share_of_atoms": 0.444, "formation_energy_eV_per_atom": -1.239, "structure_is_by_analogy": true}], "energy_above_that_mixture_meV_per_atom": 6}, "measured": ["Measured at 294 K: a = 13.021 Å, b = 3.910 Å, c = 7.321 Å and β = 104.43° (Inorganic Chemistry, 2007; COD 4307583). The relaxed volume is 0.2% larger. In the measured cell, the relaxed fractional coordinates put every atom within 0.04 Å of its measured place.", "Measured: volume 15.04 Å³/atom (294 K, diffraction)."], "notes_on_the_results": {"notes": ["Through its 7 O, Gd shares edges with 5 Gd and 4 Pd, and a corner with 1 Pd. Through its 4 O, Pd shares edges with 4 Gd, and corners with 1 Gd and 2 Pd (Pd–O–Pd 164°). That count leaves out K.", "The formation energy is relative to bcc K, ferromagnetic hcp Gd, fcc Pd (ferromagnetic in r²SCAN, unlike the real metal; the moments lower that metal by about 10 meV per Pd atom) and O₂ molecules.", "The relaxed crystal is itself among the listed phases, one from the Materials Project, and the Materials Project or the COD lists a sample in its space group.", "The band gap is indirect, from the zone-boundary point k = (0.5, 0.5, 0) to the zone-boundary point k = (1, 0, 0). The least direct gap lies at the zone-boundary point k = (1, 0, 0). Here k is in the reciprocal axes of the conventional cell.", "At its size, the gap in r²SCAN is typically 20 to 40% too narrow, by our tests, and can be under half the real one."]}, "run_times": {"relaxation_and_ground_state": ["r²SCAN single point, 6 runs (12 atoms, spin-polarised): from 15 s (60 k-points) to 33 s (120 k-points, light settings) on 4 vCPUs (AMD EPYC), summing to 2.4 min.", "r²SCAN single point, 13 runs (spin-polarised): from 13 s (12 atoms, 225 k-points) to 23 s (24 atoms, 64 k-points, light settings) on 16 vCPUs, summing to 3.8 min.", "r²SCAN relaxation (12 atoms, 120 k-points, spin-polarised, 6 steps): 13 s on 16 vCPUs (AMD EPYC).", "r²SCAN single point with band energies, 2 runs (12 atoms, 225 k-points, spin-polarised): 21 s (bands at 12 k-points) and 29 s (bands at 88 k-points) on 16 vCPUs (AMD EPYC).", "Together these used 86 vCPU-minutes."]}}